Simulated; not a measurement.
{"formula": "Hg2SO4", "space_group": "P2/c", "property": "effective masses", "method": {"name": "r²SCAN+rVV10 without spin–orbit coupling or phonons, as the bare bands' conductivity masses, averaged over each edge's carriers at 300 K", "program": "The DFT code and BoltzTraP2 26.3.1", "known_error": "In our tests against HSE06 with spin–orbit coupling, r²SCAN's mean masses were 8% off for the electrons of 12 semiconductors and 13% off for the holes of nine, which were mostly too light."}, "notes": ["A carrier's mass is the harmonic mean over directions.", "The distance to the next band is the least at one k-point, among the states within 0.1 eV of the edge.", "Spin–orbit coupling on its heavy atoms can change the masses markedly.", "Coordinates of k are in the reciprocal axes of the conventional cell.", "The remaining notes are on the crystal's structure and ground state.", "The gap in r²SCAN+rVV10 is typically 20 to 30% too narrow, by our tests."], "values": {"electron_mass_mₑ": 0.4, "electron_masses_by_direction_mₑ": {"at 7° from a": 0.23, "at 7° from the normal to the ab plane": 0.61, "along b": 0.66}, "electron_density_of_states_mass_mₑ": 0.44, "effective_density_of_conduction_states_at_300_K_per_cm3": 7.3e+18, "conduction_bottom_at": "zone-boundary point k = (0.5, 0, 0)", "distance_to_the_next_conduction_band_eV": 1.25, "hole_mass_mₑ": 0.55, "hole_masses_by_direction_mₑ": {"at 4° from a": 0.32, "at 4° from the normal to the ab plane": 0.72, "along b": 1.1}, "hole_density_of_states_mass_mₑ": 0.61, "effective_density_of_valence_states_at_300_K_per_cm3": 1.2e+19, "valence_top_at": "zone-boundary point k = (0.5, 0.5, 0)", "distance_to_the_next_valence_band_eV": 0.66}, "structure": {"cell": {"a": 6.309, "b": 4.366, "c": 8.332, "beta": 92.38}, "sites": [["Hg", "4g", 0.3089, 0.061, 0.0267], ["S", "2e", 0, 0.4402, 0.25], ["O", "4g", 0.0025, 0.2343, 0.1043], ["O", "4g", 0.1961, 0.3811, 0.7595]], "relaxed_in": "r²SCAN+rVV10", "starting_structure": "a measured one from the Crystallography Open Database"}, "ground_state": {"method": "r²SCAN+rVV10", "program": "dft", "energy_above_hull_meV_per_atom": 0, "magnetic_order": "none"}, "run_times": {"this_property": ["r²SCAN+rVV10 single point with band energies, 6 runs (14 atoms, 48 k-points): from 6 s (bands at 74 k-points) to 13 s (bands at 320 k-points) on 16 vCPUs (AMD EPYC), summing to 58 s.", "BoltzTraP2, band interpolation and Boltzmann transport (14 atoms, 2 bands, 624 irreducible k-points): 31 s on 4 vCPUs (AMD EPYC).", "Together these used 18 vCPU-minutes."]}}